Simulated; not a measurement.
{"subject": "InAlP₂ with Mg on 12.5% of the In sites (1.4×10²¹ cm⁻³)", "series": ["Dopants on 12.5% of the In sites of InAlP₂ (1.4×10²¹ cm⁻³)", "Mg on In in InAlP₂"], "host": {"name": "InAlP₂", "space_group": "P-4m2", "conventional_vectors_ang": {"a": [0.0, -4.016, 0.0], "b": [4.016, 0.0, 0.0], "c": [0.0, 0.0, 5.694]}, "about": "Its lattice was relaxed beforehand in our DFT code, with r²SCAN. It's an ordered model of an alloy whose real crystals are usually disordered.", "conduction_edge_at": "M", "valence_edge_at": "Γ"}, "cell": {"about": "One neutral dopant in a periodic cell with the undoped lattice, so the dopants form an ordered array, all of them substitutional, with no pairs, clusters or compensating defects. It doesn't show whether so much can be dissolved, or how much of it would be active in a real sample. In particular, one neutral dopant can't form a negative DX centre by taking another's electron.", "formula": "In7Al8P16Mg", "nearest_dopants_apart_ang": 9.8, "vectors_ang": [[0.0, 8.033, 5.694], [8.033, 0.0, -5.694], [0.0, 8.033, -5.694]]}, "structure": {"method": "r²SCAN in VASP 6.6.1 (our patched build), on a k-mesh of 3×3×3, through Γ, with our own optimiser. PBEsol first relaxed 6 starts with no symmetry in a cell of 64 atoms: the dopant on its site, with its neighbours moved out or in, with a bond broken in either of two ways, and shaken. r²SCAN then relaxed the lowest few there, each with the symmetry that it nearly had, and the best once more with no symmetry and a bond stretched. The lowest, and up to three others that might be lower at this concentration, were then relaxed in this cell. A form with less symmetry is taken only if it's lower by about 0.03 eV. In r²SCAN, a dopant whose valence differs from the replaced atom's began with a moment, and unless one is given lost it, or was lower without it. A hybrid's own relaxation, which wasn't run, might trap a carrier that this leaves free.", "site": "In site, beside 4 P", "point_group": "-42m", "keeps_the_site's_symmetry": true, "dopant's_move_ang": 0.0, "bonds_ang": ["P 2.511", "P 2.511", "P 2.511", "P 2.511"], "the_replaced_atom's_bonds_ang": ["P 2.538", "P 2.538", "P 2.538", "P 2.538"], "atoms_near_the_dopant_ang": ["Mg 0.000 0.000 0.000", "P 0.000 1.972 1.555", "P -1.972 0.000 -1.555", "P 1.972 0.000 -1.555", "P 0.000 -1.972 1.555", "In 0.000 3.978 0.017", "In 3.978 0.000 -0.017", "In 0.000 -3.978 0.017", "In -3.978 0.000 -0.017", "Al 1.986 2.015 2.846", "Al -2.015 -1.986 -2.846", "Al 2.015 -1.986 -2.846", "Al -2.015 1.986 -2.846", "Al 2.015 1.986 -2.846", "Al -1.986 -2.015 2.846", "Al 1.986 -2.015 2.846", "Al -1.986 2.015 2.846"]}, "lattice_strain": {"method": "r²SCAN in VASP 6.6.1 (our patched build): the doped cell's stress, less the undoped cell's and corrected for the plane waves' cutoff and the forces left on its atoms, over the host's stiffness. This is the strain that would free the cell, to first order, averaged over the dopant's orientations. It includes the free carriers' own effect. The bands below are at the undoped lattice, and the gap's further change is the undoped host's under this strain, in r²SCAN.", "known_error": "Against measured lattices, for 17 dopants in Si, Ge, diamond, GaAs, GaSb and two oxides, the median error in the strain over the dopants' density was 0.25 Å³, or 9%, with every sign right, which passed our check. In those oxides, Nb's in SrTiO₃ was 1% too large, and Sn's in In₂O₃ 37% too small. It has no layered host.", "mean_linear_strain_percent": -0.114, "by_axis_percent": {"across c": -0.424, "along c": 0.507}, "linear_strain_over_the_dopants'_density_ang3": -0.84, "gap's_further_change_eV": -0.038}, "bands": {"method": "Each method is a self-consistent run in VASP 6.6.1 (our patched build) on the structure above, with a Gaussian smearing of 0.08 eV and no spin–orbit coupling. Our own script unfolds its orbitals by projecting them on the host's Bloch states. A doped cell's band edge is where most of the weight of the host's edge state has gone, so the dopant's own states may lie in the gap beyond it. Where the dopant splits degenerate states, an edge or valley is the mean of those that fold onto one k-point of the cell. Changes are from the same cell with no dopant, and an edge's own shift is against the mean potential at the cores of the host's atoms beyond the dopant's neighbours. A share on an atom is that of the weight within all the atoms' spheres. Carriers count as free where over half of their orbital (or 35%, if that gives a whole number of them) lies on the host's few states nearest the edge, or nearly all on its nearest dozen, and the edge itself holds some. Two filled orbitals that share one such state evenly count as one. The plane waves reach 330 eV, with the PAW files Al_GW, In_d_GW, Mg_GW and P_GW. The undoped host's Fermi surface for that many carriers comes from fine k-meshes of its primitive cell, in the same method, at 0 K, and gives the rigid bands' values. The unfolded band's shift and slope at 4 pairs of k-points then give the values with the dopant, and those with the same carriers in a uniform background in its place. Those points lie away from the array's Bragg planes, on HSE06's surface for the nearest of 0.5, 1, 2 or 3 carriers in the cell. An ordered array also slows an orbital just by mixing in the host's states that it folds nearby, as a random alloy wouldn't. So the slope is divided by that which the same mixture of up to 14 of the nearest would have in the rigid bands. The Fermi level and the edges keep the array's repulsion between those states, except among nearly level ones, whose mean is taken. The optical mass is ne²/ε₀ωp², with ωp unscreened, so a measured plasma edge lies lower by about √ε∞. It has no enhancement by phonons. None of these functionals has the carriers' dynamical screening, which narrows a real doped crystal's gap, and only the hybrid has part of their exchange. The array folds host states near the valence edge onto each other, and the dopant's self-consistent potential mixes them. The scattering potential is the root-mean-square matrix element between those that first become nearly level, about 0.21 eV from the edge and 0.78 Å⁻¹ apart, times the cell's volume. Where a second band is nearly level at the same wavevector, the mean includes the element with it too, which may be zero by symmetry. In the Born approximation the rate of scattering between them goes as its square. It isn't a mobility, and says nothing of scattering between other states. It's left out where the dopant mixes them strongly with further levels.", "known_error": "The masses missed our check against measured plasma energies: for 10 pairs of host and dopant, HSE06's median error was 32%, and the meta-GGAs' 19 to 34%. In HSE06, Mo in In₂O₃ got no mass, and counts as a miss. P in Ge was within 1%, Sn in In₂O₃ about 10% too light, C in GaAs 45% too heavy, and Nb in SrTiO₃ 65% too light. Two labs' masses for Al in ZnO themselves differ by a factor of 1.8. The rise of the absorption edge, or of the Fermi level over the valence edge, missed our check: for 10 donors in oxides and GaN, HSE06's was always above the measured one, by a median of 0.24 eV, or 82%, and the meta-GGAs' by 0.23 to 0.29 eV. It had the right order in 39 of the 41 pairs of one lab's samples that differ by over 0.05 eV. The gap's narrowing by carriers missed our check: for Si in β-Ga₂O₃ and Zn in GaAs, HSE06 gave only about 12% of that inferred from measurements, and the meta-GGAs about 5%. In our tests on F in ZnO and Al in Si, a cutoff of 620 eV with finer grids moved the meta-GGAs' change of gap, Fermi level and mass by at most 1%. For Al in 54 atoms of Si, a finer k-mesh moved HSE06's by 3%, 1% and under 1%. The array's shape matters. For 147 dopants in two shapes of cell, scaled to one concentration, r²SCAN's change of gap differed by a median of 0.012 eV (28% of it), and for one in ten by over 0.04 eV, or more than its own size. Between two shapes of cell, for 120 donors and acceptors in r²SCAN, the dopant's effect on the Fermi level differed by a median of 0.006 eV (2% of its depth), and for one in ten by over 0.04 eV (9%). Its effect on the mass differed by under 4% of the mass for nine in ten.", "HSE06, a screened hybrid": {"k_mesh": "2×2×2, shifted off Γ", "spin": "It was run without spin.", "outcome": "Each dopant gives 1 free hole to the host's valence band, or 1.4×10²¹ cm⁻³.", "undoped_gap_eV": 2.266, "gap_change_eV": 0.011, "conduction_edge": {"shift_eV": 0.089, "weight_kept_percent": 99, "on_the_dopant_percent": 1.2}, "valence_edge": {"shift_eV": 0.078, "weight_kept_percent": 98, "on_the_dopant_percent": 0.7}, "next_valleys": [{"band": "conduction", "at": "0.21 of the way from Γ to Z", "from_the_edge_when_undoped_eV": 0.135, "change_eV": -0.014}, {"band": "conduction", "at": "R", "from_the_edge_when_undoped_eV": 0.323, "change_eV": 0.058}], "free_holes": {"with_the_dopant": {"fermi_level_below_the_valence_edge_eV": 0.285, "fermi_level_below_the_conduction_edge_eV": 2.562, "optical_mass_in_electron_masses": 0.707, "unscreened_plasma_energy_eV": 1.63}, "undoped_in_a_uniform_background": {"gap_change_eV": 0.011, "fermi_level_below_the_valence_edge_eV": 0.317, "optical_mass_in_electron_masses": 0.659, "unscreened_plasma_energy_eV": 1.69}, "undoped_with_rigid_bands": {"fermi_level_below_the_valence_edge_eV": 0.306, "optical_mass_in_electron_masses": 0.662, "optical_mass_by_axis": {"across c": 0.651, "along c": 0.685}, "unscreened_plasma_energy_eV": 1.68, "states_at_the_fermi_level_per_eV_cm3": 9e+21}}, "band_at_the_fermi_surface": {"slope_over_the_undoped_band's": 0.94, "at_each_pair_of_k_points": [0.98, 0.91, 0.93, 0.94], "with_only_the_seven_nearest_put_down_to_the_array": 0.93, "with_the_array's_own_slowing": 0.91, "weight_kept_percent": 92, "on_the_dopant_percent": 1.1, "mostly_in_its_shell": "p", "on_the_replaced_atom_when_undoped_percent": 2.2}, "scattering_potential_for_holes_eV_ang3": 28.0}, "r²SCAN, a meta-GGA": {"k_mesh": "6×6×6, shifted off Γ", "spin": "It was started with a moment, and lost it.", "outcome": "Each dopant gives 1 free hole to the host's valence band, or 1.4×10²¹ cm⁻³.", "undoped_gap_eV": 1.919, "gap_change_eV": 0.051, "conduction_edge": {"shift_eV": 0.108, "weight_kept_percent": 99, "on_the_dopant_percent": 1.1}, "valence_edge": {"shift_eV": 0.057, "weight_kept_percent": 97, "on_the_dopant_percent": 0.7}, "next_valleys": [{"band": "conduction", "at": "0.21 of the way from Γ to Z", "from_the_edge_when_undoped_eV": 0.133, "change_eV": -0.014}, {"band": "conduction", "at": "R", "from_the_edge_when_undoped_eV": 0.264, "change_eV": 0.047}], "free_holes": {"with_the_dopant": {"fermi_level_below_the_valence_edge_eV": 0.26, "fermi_level_below_the_conduction_edge_eV": 2.23, "optical_mass_in_electron_masses": 0.754, "unscreened_plasma_energy_eV": 1.58}, "undoped_in_a_uniform_background": {"gap_change_eV": 0.054, "fermi_level_below_the_valence_edge_eV": 0.294, "optical_mass_in_electron_masses": 0.697, "unscreened_plasma_energy_eV": 1.64}, "undoped_with_rigid_bands": {"fermi_level_below_the_valence_edge_eV": 0.297, "optical_mass_in_electron_masses": 0.688, "optical_mass_by_axis": {"across c": 0.674, "along c": 0.718}, "unscreened_plasma_energy_eV": 1.65, "states_at_the_fermi_level_per_eV_cm3": 9.4e+21}, "rigid_bands'_change_with_spin_orbit_coupling": {"fermi_level's_depth_eV": 0.026, "optical_mass_percent": 4}}, "band_at_the_fermi_surface": {"slope_over_the_undoped_band's": 0.91, "at_each_pair_of_k_points": [0.91, 0.92, 0.9, 0.92], "with_only_the_seven_nearest_put_down_to_the_array": 0.91, "with_the_array's_own_slowing": 0.88, "weight_kept_percent": 89, "on_the_dopant_percent": 1.2, "mostly_in_its_shell": "p", "on_the_replaced_atom_when_undoped_percent": 2.2}, "scattering_potential_for_holes_eV_ang3": 33.0}, "TASK, a meta-GGA made for band gaps": {"k_mesh": "6×6×6, shifted off Γ", "spin": "It was started with a moment, and lost it.", "outcome": "Each dopant gives 1 free hole to the host's valence band, or 1.4×10²¹ cm⁻³.", "undoped_gap_eV": 2.309, "gap_change_eV": 0.147, "conduction_edge": {"shift_eV": 0.206, "weight_kept_percent": 93, "on_the_dopant_percent": 0.6}, "valence_edge": {"shift_eV": 0.059, "weight_kept_percent": 97, "on_the_dopant_percent": 0.6}, "next_valleys": [{"band": "conduction", "at": "0.21 of the way from Γ to Z", "from_the_edge_when_undoped_eV": 0.373, "change_eV": -0.105}, {"band": "conduction", "at": "R", "from_the_edge_when_undoped_eV": 0.367, "change_eV": -0.053}], "free_holes": {"with_the_dopant": {"fermi_level_below_the_valence_edge_eV": 0.268, "fermi_level_below_the_conduction_edge_eV": 2.724, "optical_mass_in_electron_masses": 0.741, "unscreened_plasma_energy_eV": 1.59}, "undoped_in_a_uniform_background": {"gap_change_eV": 0.035, "fermi_level_below_the_valence_edge_eV": 0.303, "optical_mass_in_electron_masses": 0.678, "unscreened_plasma_energy_eV": 1.66}, "undoped_with_rigid_bands": {"fermi_level_below_the_valence_edge_eV": 0.307, "optical_mass_in_electron_masses": 0.671, "optical_mass_by_axis": {"across c": 0.656, "along c": 0.701}, "unscreened_plasma_energy_eV": 1.67, "states_at_the_fermi_level_per_eV_cm3": 9e+21}}, "band_at_the_fermi_surface": {"slope_over_the_undoped_band's": 0.91, "at_each_pair_of_k_points": [0.91, 0.91, 0.9, 0.91], "with_only_the_seven_nearest_put_down_to_the_array": 0.9, "with_the_array's_own_slowing": 0.87, "weight_kept_percent": 90, "on_the_dopant_percent": 1.0, "mostly_in_its_shell": "p", "on_the_replaced_atom_when_undoped_percent": 2.1}, "scattering_potential_for_holes_eV_ang3": 34.0, "notes": ["This method puts another state lowest at the conduction edge's k-point than the others do, so its edge and its change of gap are that state's."]}, "LAK, a meta-GGA made for gaps and bonding": {"k_mesh": "6×6×6, shifted off Γ", "spin": "It was started with a moment, and lost it.", "outcome": "Each dopant gives 1 free hole to the host's valence band, or 1.4×10²¹ cm⁻³.", "undoped_gap_eV": 2.322, "gap_change_eV": 0.05, "conduction_edge": {"shift_eV": 0.114, "weight_kept_percent": 99, "on_the_dopant_percent": 1.1}, "valence_edge": {"shift_eV": 0.064, "weight_kept_percent": 97, "on_the_dopant_percent": 0.7}, "next_valleys": [{"band": "conduction", "at": "0.21 of the way from Γ to Z", "from_the_edge_when_undoped_eV": 0.137, "change_eV": -0.031}, {"band": "conduction", "at": "R", "from_the_edge_when_undoped_eV": 0.324, "change_eV": 0.024}], "free_holes": {"with_the_dopant": {"fermi_level_below_the_valence_edge_eV": 0.248, "fermi_level_below_the_conduction_edge_eV": 2.62, "optical_mass_in_electron_masses": 0.797, "unscreened_plasma_energy_eV": 1.53}, "undoped_in_a_uniform_background": {"gap_change_eV": 0.048, "fermi_level_below_the_valence_edge_eV": 0.279, "optical_mass_in_electron_masses": 0.735, "unscreened_plasma_energy_eV": 1.6}, "undoped_with_rigid_bands": {"fermi_level_below_the_valence_edge_eV": 0.282, "optical_mass_in_electron_masses": 0.727, "optical_mass_by_axis": {"across c": 0.715, "along c": 0.752}, "unscreened_plasma_energy_eV": 1.61, "states_at_the_fermi_level_per_eV_cm3": 9.7e+21}}, "band_at_the_fermi_surface": {"slope_over_the_undoped_band's": 0.91, "at_each_pair_of_k_points": [0.92, 0.91, 0.9, 0.92], "with_only_the_seven_nearest_put_down_to_the_array": 0.91, "with_the_array's_own_slowing": 0.87, "weight_kept_percent": 89, "on_the_dopant_percent": 1.2, "mostly_in_its_shell": "p", "on_the_replaced_atom_when_undoped_percent": 2.2}, "scattering_potential_for_holes_eV_ang3": 35.0}, "agreement": "The methods agree on the number of free carriers. At the undoped lattice the gap widens in HSE06, r²SCAN, TASK and LAK. Against the rigid bands', the optical mass changes by no more than 8% in HSE06, and rises in r²SCAN, TASK and LAK. That difference may be due to the correction for the array, rather than to the functionals."}, "run_times": ["PBEsol relaxation of a doped cell in VASP, 6 runs (64 atoms): 166 to 402 s each on 8 vCPUs (AMD EPYC).", "r²SCAN relaxation of a doped cell in VASP, 2 runs (64 atoms): 473 to 1,661 s each on 32 vCPUs (AMD EPYC).", "r²SCAN relaxation of a doped cell in VASP (32 atoms): 558 s on 8 vCPUs (Intel Xeon).", "r²SCAN bands of the doped cell in VASP (32 atoms): 821 s on 16 vCPUs (Intel Xeon).", "r²SCAN relaxation of a doped cell in VASP (32 atoms): 236 s on 16 vCPUs (AMD EPYC).", "r²SCAN stress of the doped cell in VASP (32 atoms): 1,585 s on 16 vCPUs (AMD EPYC).", "r²SCAN stress of the undoped cell in VASP (32 atoms): 727 s on 16 vCPUs (Intel Xeon).", "r²SCAN bands of the doped cell in VASP (32 atoms): 633 s on 32 vCPUs (AMD EPYC).", "r²SCAN bands of the undoped cell in VASP (32 atoms): 711 s on 16 vCPUs (Intel Xeon).", "r²SCAN bands of the undoped cell with carriers in a uniform background in VASP (32 atoms): 611 s on 16 vCPUs (Intel Xeon).", "TASK bands of the doped cell in VASP (32 atoms): 1,093 s on 32 vCPUs (AMD EPYC).", "TASK bands of the undoped cell in VASP (32 atoms): 787 s on 16 vCPUs (AMD EPYC).", "TASK bands of the undoped cell with carriers in a uniform background in VASP (32 atoms): 755 s on 16 vCPUs (AMD EPYC).", "LAK bands of the doped cell in VASP (32 atoms): 1,032 s on 32 vCPUs (AMD EPYC).", "LAK bands of the undoped cell in VASP (32 atoms): 951 s on 16 vCPUs (Intel Xeon).", "LAK bands of the undoped cell with carriers in a uniform background in VASP (32 atoms): 776 s on 16 vCPUs (AMD EPYC).", "HSE06 bands of the doped cell in VASP (32 atoms): 923 s on 32 vCPUs (Intel Xeon).", "HSE06 bands of the undoped cell in VASP (32 atoms): 1,150 s on 32 vCPUs (AMD EPYC).", "HSE06 bands of the undoped cell with carriers in a uniform background in VASP (32 atoms): 1,202 s on 32 vCPUs (AMD EPYC)."]}